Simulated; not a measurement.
{"subject": "Segregation of Sn in place of Ru to the Σ3 (112)[1-10] symmetric tilt boundary of RuAl (CsCl type)", "series": ["Guests in place of Ru at the Σ3 (112)[1-10] symmetric tilt boundary of RuAl (CsCl type), in which the guest changes", "Sn in place of Ru at the grain boundaries of RuAl (CsCl type), in which the boundary changes"], "method": "Plane-wave PAW r²SCAN, at a cutoff of 450 eV, with no spin–orbit coupling, zero-point energy or entropy. The periodic cell has 176 sites and one guest for every 0.87 nm² of the boundary, 9.9 Å from its images. Its size is fixed, and its second boundary, whose atoms are held, is 13.5 Å away. The learned potential PET-MAD proposed forms at the boundary from 30 starts. r²SCAN relaxed 4 of those forms, mostly the likeliest to be lowest. The perfect crystal, in a cell of 128 sites, was searched likewise. Throughout, the perfect crystal included, the guest replaces one Ru atom. It may prefer another sort of site, which isn't compared here. A guest beside a vacancy wasn't tried, and a large one may lie lower there. Relaxations ran to 0.015 eV/Å, looser than the program's default, on 4 k-points with a Gaussian smearing of 0.25 eV. Each energy is a single point on 24 k-points, at a smearing of 0.15 eV, with a search for lower electronic states, extrapolated to no smearing. In those the program solves a few k-points and interpolates to the rest, which isn't its default, and the search's trials take a coarser mesh. The other cells' meshes are about as dense. The other methods are such single points on r²SCAN's lowest structures, scaled to their own volume of RuAl: PBEsol (360 eV, lengths × 0.9975) and RPBE (360 eV, lengths × 1.0131). Neighbours are an element's atoms up to 1.25 times as far as its nearest. A segregation energy is a form's energy less that of the guest's lowest form in the perfect crystal, so a negative one means that the boundary binds it. The perfect crystal's lowest form was also relaxed in r²SCAN in a cell of 432 sites. That changes its lowest energy by -0.10 eV in r²SCAN, and the segregation energies count from there. PBEsol and RPBE take r²SCAN's change. Whether the guest would dissolve or precipitate isn't tested.", "known_errors": "In our tests on 6 cases in conducting compounds, twice the area moved the lowest segregation energy by 0.03 eV on average (3% of the mean size, and at most 0.05 eV), and the change in the work of separation by 0.02 eV on average (2% of the mean size, and at most 0.03 eV). Harder searches on other potentials found a form over 0.05 eV lower, in the bulk or at the boundary, in 1 of 20 random cases, and on the faces in 1 of 20. The wider cells were of NiAl, RuAl and TiN, the searches were in those, ZrN and TaN, and neither had a silicide or an antisite. ", "lab_check": "Too few measurements could be compared to pass or fail our segregation energies in conducting compounds. Against the only one, a loosely measured free energy in NiAl, r²SCAN bound the guest too strongly, by 438% of the measured size.", "clean_boundary": {"method": "r²SCAN", "crystal": "CsCl type", "sigma": 3, "disorientation_deg": 60.0, "energy_J_m2": 0.633, "excess_volume_A": 0.14, "work_of_separation_J_m2": 4.86, "roomiest_hole_radius_A": 1.87, "roomiest_hole_radius_in_the_bulk_A": 1.67, "repeat_in_coincidence_cells": 1, "found_by": "A search of 1,492 trials on interatomic potentials, ranked by the learned PET-MAD, varied the grains' slide, the boundary's number of atoms and its repeat, at the crystal's composition. r²SCAN relaxed the lowest candidates, and this is the lowest of those that ended soundly, or the simplest that ties with it."}, "doubts": ["Some of these results are doubtful; see the notes after them."], "in_the_perfect_crystal": [{"form": "in place of Ru", "r²SCAN": {"site_without_the_guest": {"neighbours": "8 Al at a mean 2.58 Å and 6 Ru at a mean 2.98 Å", "Voronoi_volume_A3": 13.3}, "guest_to_neighbours_A": {"Al": [2.79, 2.79, 2.79, 2.79, 2.79, 2.79, 2.79, 2.79], "Ru": [2.89, 2.89, 2.89, 2.89, 2.89, 2.89]}, "guest_Voronoi_volume_A3": 15.2, "largest_move_of_the_host_A": 0.21, "guest_Bader_charge_e": -0.52}}], "at_the_boundary": [{"form": "in place of Ru, 1.3 Å from the plane", "such_places_per_nm2": 9.18, "r²SCAN": {"site_without_the_guest": {"neighbours": "6 Ru at a mean 2.89 Å and 7 Al at a mean 2.62 Å", "Voronoi_volume_A3": 13.6}, "guest_to_neighbours_A": {"Ru": [2.61, 2.85, 2.87, 2.88, 2.89, 2.89], "Al": [2.71, 2.78, 2.8, 2.8, 2.81, 2.84, 2.84]}, "guest_Voronoi_volume_A3": 15.2, "largest_move_of_the_host_A": 0.23, "guest_Bader_charge_e": -0.31, "segregation_energy_eV": -0.5}}, {"form": "in place of Ru, on the plane (the roomiest site)", "such_places_per_nm2": 4.59, "r²SCAN": {"site_without_the_guest": {"neighbours": "8 Al at a mean 2.64 Å and 6 Ru at a mean 2.98 Å", "Voronoi_volume_A3": 14.0}, "guest_to_neighbours_A": {"Al": [2.71, 2.77, 2.82, 2.82, 2.88, 2.88, 2.88, 2.88], "Ru": [2.89, 2.89, 2.89, 2.9, 2.95, 2.96]}, "guest_Voronoi_volume_A3": 15.7, "largest_move_of_the_host_A": 0.2, "guest_Bader_charge_e": -0.44, "segregation_energy_eV": -0.25}}, {"form": "in place of Ru, 2.5 Å from the plane (the tightest site)", "such_places_per_nm2": 9.18, "r²SCAN": {"site_without_the_guest": {"neighbours": "8 Al at a mean 2.58 Å and 6 Ru at a mean 3.01 Å", "Voronoi_volume_A3": 13.3}, "guest_to_neighbours_A": {"Al": [2.74, 2.75, 2.78, 2.78, 2.81, 2.81, 2.83, 2.84], "Ru": [2.84, 2.84, 2.91, 2.92, 2.94, 2.94]}, "guest_Voronoi_volume_A3": 15.2, "largest_move_of_the_host_A": 0.28, "guest_Bader_charge_e": -0.47, "segregation_energy_eV": 0.53}}], "lowest_form": {"segregation_energy_eV": {"r²SCAN": -0.5, "PBEsol": -0.57, "RPBE": -0.52}, "agreement": "The methods agree on the sign. In r²SCAN, PBEsol and RPBE the boundary binds the guest. They span 0.07 eV, or 12% of the largest."}, "cohesion": {"method": "The cell is parted at the weakest cut that was found for the clean boundary (others may be as weak) by 13 Å of vacuum, with a dipole correction, and relaxed. The change in the work of separation is the guest's energy on the faces less that in its lowest form at the boundary (Rice and Wang's measure), so a positive one strengthens it and a negative one embrittles it. This is ideal brittle parting, with no plasticity, and it matters only as far as the guest gathers there. r²SCAN relaxed 2 of the potential's forms on the faces.", "lab_check": "Too few measurements could be compared to pass or fail our changes to cohesion in conducting compounds. r²SCAN had the right sign for 0 of 2 guests that mechanical tests find to strengthen NiAl's boundaries, or for 2 of 2 with the guest left where the cut finds it. No other compound was checked.", "doubts": ["Some of these results are doubtful; see the notes after them."], "with_the_guest_in_its_lowest_form_on_or_just_under_either_face": {"form": "1.4 Å beyond the outermost plane of a face that ends in Al and Ru, with one Ru site left empty on the other face", "r²SCAN": {"site_without_the_guest": {"neighbours": "5 Al at a mean 2.57 Å and 3 Ru at a mean 2.85 Å"}, "guest_to_neighbours_A": {"Ru": [2.59, 2.59, 2.81], "Al": [2.87, 3.45, 3.45]}, "largest_move_of_the_host_A": 0.32, "guest_Bader_charge_e": 0.31, "change_in_work_function_eV": -0.04, "segregation_energy_eV": -3.2}, "change_in_work_of_separation_eV_per_guest": {"r²SCAN": -2.7, "PBEsol": -2.87, "RPBE": -2.66}, "at_this_coverage": {"r²SCAN": {"J_m2": -0.5, "percent_of_the_clean_work": -10.2}}, "agreement": "The methods agree on the sign. In r²SCAN, PBEsol and RPBE it lowers the work of separation of the boundary. They span 0.21 eV, or 7% of the largest."}, "with_the_guest_left_where_that_cut_finds_it": "the same form", "notes_on_the_results": {"doubts": ["In r²SCAN, on the faces, the cell without the guest is magnetic, which may be an artefact."]}}, "structure": {"about": "The lowest form at the boundary, relaxed in r²SCAN, in Å, from the guest outwards. The boundary is normal to z.", "cell": [[8.437, 5.167, 0.0], [-8.437, 5.167, 0.0], [0.0, 0.0, 27.069]], "atoms": "Sn 0.00 0.00 0.00; Ru 0.00 -0.13 2.61; Al 0.00 2.71 -0.05; Al 0.00 -2.78 -0.07; Al -2.28 0.90 -1.34; Al 2.28 0.91 -1.34; Al 0.00 -1.00 -2.63; Al -2.21 -1.09 1.40; Al 2.21 -1.09 1.40; Ru 0.00 1.60 -2.36; Ru 2.09 1.53 1.24; Ru -2.09 1.53 1.24; Ru 2.05 -1.69 -1.14; Ru -2.05 -1.69 -1.13; Al 0.00 2.43 2.66; Al 0.00 -2.72 2.67; Ru 2.13 3.42 -1.18; Ru -2.13 3.42 -1.18; Ru -4.22 -0.01 0.04; Ru 4.22 -0.01 0.04; Ru 2.12 -0.06 -3.66; Ru -2.12 -0.06 -3.66; Ru 0.00 -3.52 -2.47; Ru -2.11 -3.62 1.29; Ru 2.11 -3.62 1.29; Al -2.11 0.74 3.79; Al 2.11 0.74 3.79; Ru 2.13 -1.85 3.78; Ru -2.13 -1.85 3.78; Al 0.00 4.22 -2.46; Al -2.10 2.53 -3.64; Al 2.10 2.53 -3.64; Al 0.00 0.78 -4.88; Al -4.25 2.55 -0.09; Al 4.25 2.56 -0.09; Al -4.21 -0.90 -2.46; Al 4.22 -0.90 -2.46; Al -2.08 -2.63 -3.67; Al 2.08 -2.63 -3.67; Ru 4.24 -0.12 2.59; Ru -4.25 -0.12 2.59; Al 0.00 -1.02 5.03; Ru 0.00 5.13 0.02; Ru 4.29 1.70 -2.49; Ru -4.29 1.70 -2.49; Ru 0.00 1.57 5.04; Ru 0.00 -1.82 -4.96; Ru 2.10 3.34 3.75; Ru -2.10 3.34 3.75; Al -4.19 2.43 2.65; Al 4.19 2.43 2.65; Ru 0.00 5.04 2.56; Ru 0.00 3.35 -4.88; Ru 0.00 -3.60 5.04; Al -6.33 0.84 -1.24; Al 6.33 0.84 -1.24; Al 4.22 0.77 -4.90; Al -4.23 0.77 -4.90; Al 2.12 -0.92 -6.10; Al 0.00 4.14 5.04; Al -2.13 -0.92 -6.10; Al -6.32 -1.05 1.29; Al 6.32 -1.05 1.29; Ru 2.11 -0.13 6.23; Ru -2.11 -0.13 6.23; Al 0.00 -4.41 -4.90; Ru -2.11 1.66 -6.09; Ru 2.11 1.66 -6.09; Al 4.23 -1.02 5.05; Al -4.23 -1.02 5.05; Ru 4.22 -1.81 -4.89; Ru -4.22 -1.81 -4.89; Ru 4.21 1.57 5.03; Ru -4.21 1.57 5.03; Al 2.11 2.46 6.21; Al -2.11 2.46 6.21; Al 2.11 -2.71 6.23; Al -2.12 -2.71 6.23; Ru 6.33 -0.06 -3.65; Ru -6.33 -0.06 -3.65; Ru 0.00 -0.09 -7.32; Ru 2.11 -3.51 -6.10; Ru -2.11 -3.51 -6.10; Al 6.34 0.75 3.81; Al -6.34 0.75 3.81; Al 0.00 0.71 7.46; Ru 0.00 -1.87 7.46; Al 0.00 2.48 -7.33; Al 0.00 -2.70 -7.36; Ru 0.00 3.29 7.46; Ru 4.22 -0.10 -7.33; Ru -4.22 -0.09 -7.33; Al 4.22 0.71 7.46; Al -4.22 0.71 7.46; Al 0.00 -4.46 7.47; Ru 4.22 -1.87 7.47; Ru -4.22 -1.87 7.47; Al 2.11 0.78 -8.51; Al -2.11 0.78 -8.51; Al 4.22 2.48 -7.33; Al -4.22 2.48 -7.33; Al 6.33 -0.93 -6.08; Al -6.33 -0.93 -6.08; Ru 6.33 -0.14 6.23; Ru -6.33 -0.14 6.23; Ru 0.00 5.06 -7.32; Ru 2.11 -1.81 -8.52; Al 2.11 -0.98 8.66; Al -2.11 -0.98 8.66; Ru -2.11 -1.81 -8.52; Ru 2.11 1.60 8.66; Ru -2.11 1.60 8.66; Ru 2.11 3.35 -8.52; Ru -2.11 3.36 -8.52; Ru 2.11 -3.56 8.66; Ru -2.11 -3.56 8.66; Al 0.00 -1.00 -9.74; Ru 0.00 -0.13 9.89; Ru 0.00 1.58 -9.80; Al 0.00 2.44 9.90; Al 0.00 -2.72 9.90; Ru 0.00 -3.59 -9.80; Al 0.00 4.16 -9.73; Al 6.33 0.78 -8.51; Al -6.34 0.78 -8.51; Al 4.22 -1.00 -9.74; Al -4.22 -1.00 -9.74; Ru 4.22 -0.14 9.89; Ru -4.22 -0.14 9.89; Al 6.33 -0.98 8.66; Al -6.33 -0.98 8.66; Ru 4.22 1.58 -9.80; Ru -4.22 1.58 -9.80; Al 4.22 2.44 9.91; Al -4.22 2.44 9.91; Ru 0.00 5.03 9.90; Ru 2.11 -0.14 -10.99; Ru -2.11 -0.14 -10.99; Al 2.11 0.75 11.08; Al -2.11 0.75 11.08; Al 2.11 2.46 -10.89; Al -2.11 2.46 -10.89; Al 2.11 -2.71 -10.89; Al -2.11 -2.71 -10.89; Ru 2.11 -1.84 11.09; Ru -2.11 -1.84 11.09; Ru 2.11 3.33 11.08; Ru -2.11 3.33 11.08; Al 0.00 0.84 -12.25; Al 0.00 -1.02 12.31; Ru 0.00 -1.76 -12.25; Ru 0.00 1.56 12.37; Ru 6.33 -0.14 -10.99; Ru -6.33 -0.14 -10.99; Ru 0.00 3.41 -12.25; Al 6.32 0.75 11.08; Al -6.33 0.75 11.08; Ru 0.00 -3.61 12.37; Al 4.22 0.84 -12.25; Al -4.22 0.84 -12.25; Al 0.00 4.15 12.31; Al 0.00 -4.33 -12.25; Al 4.22 -1.02 12.31; Al -4.22 -1.02 12.31; Ru 4.22 -1.76 -12.25; Ru -4.22 -1.76 -12.25; Ru 4.22 1.56 12.37; Ru -4.22 1.56 12.37; Ru 2.11 -0.14 -13.51; Ru -2.11 -0.14 -13.51; Al 2.11 2.46 13.46; Al -2.11 2.46 13.46; Al 2.11 -2.71 13.46; Al -2.11 -2.71 13.46; Ru 6.33 -0.14 -13.51; Ru -6.33 -0.14 -13.51"}, "notes_on_the_results": {"doubts": ["In r²SCAN, at the boundary, the cell without the guest is magnetic, which may be an artefact."]}, "run_times": ["relaxations with the learned potential PET-MAD, which propose the guest's sites, 3 runs (128 to 176 atoms): 49 to 187 s each on 16 vCPUs (AMD EPYC, Intel Xeon).", "r²SCAN relaxation, 9 runs (128 to 176 atoms): 68 to 358 s each on 8 vCPUs (AMD EPYC, Intel Xeon).", "r²SCAN single point, with a search for lower electronic states, in the DFT code (128 atoms): 162 s on 16 vCPUs (AMD EPYC).", "r²SCAN single point, with a search for lower electronic states, in the DFT code, 8 runs (128 to 176 atoms): 28 to 125 s each on one H200.", "PBEsol stresses of the perfect crystal, for its lattice, in the DFT code (2 atoms): 5 s on 16 vCPUs (AMD EPYC).", "PBEsol single point, with a search for lower electronic states, in the DFT code, 6 runs (128 to 176 atoms): 16 to 33 s each on one H200.", "RPBE stresses of the perfect crystal, for its lattice, in the DFT code (2 atoms): 5 s on 16 vCPUs (AMD EPYC).", "RPBE single point, with a search for lower electronic states, in the DFT code, 4 runs (128 to 176 atoms): 21 to 53 s each on one H200.", "RPBE single point, with a search for lower electronic states, in the DFT code, 2 runs (128 to 176 atoms): 21 to 40 s each on one H100.", "r²SCAN relaxation, 4 runs (176 atoms): 25 to 46 s each on one H200.", "r²SCAN single point, with a search for lower electronic states, in the DFT code, 3 runs (128 to 432 atoms): 35 to 188 s each on one H100.", "r²SCAN relaxation (432 atoms): 17 s on one H100."]}